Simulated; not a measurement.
{"what": "One Ar atom of 25 eV hits hydroxylated monoclinic HfO₂(-111), with 2.3 terminal OH and 2.3 bridging OH per nm², after adding 6.1 HF per nm², along the normal, as an ion from a plasma would", "aimed_at": "point 1 of an evenly scattered sequence", "series": "Other records change one of the energy, the projectile, the angle, the aim and the surface.", "method": "Born–Oppenheimer dynamics on r²SCAN forces from plane-wave PAW DFT in VASP, at a cutoff of 400 eV, with the PAW files H_GW, O_GW_new, Hf_sv_GW, F_GW_new and Ar_GW, the Γ point, Gaussian smearing of 0.08 eV and no dipole correction. Our script moved the atoms by velocity Verlet, with a varying time step. The slab was relaxed in r²SCAN, to forces of 0.03 eV/Å, and starts at rest, with no thermal or zero-point motion. The Ar arrives as a neutral atom with 25 eV far from the surface, and stands for an ion that has been neutralised on its way in. The atoms at the slab's back are on weak springs, with friction and a mass of at least 16 daltons, so that they take up the shock as a deep solid would. Atoms over 4.6 Å to the side of the first contact have a weaker friction, which takes up what would have spread sideways, unless the projectile has touched them or they're off their sites. Spin-polarised states are tried as atoms come loose. They're also tried every 70 steps while a bond is broken. From 152 fs on, up to 32 more trials come every four steps while a recoil of B, C, N, O, S, Se, Mo or W that has been torn from its bonds has no moment, or has come back with a high spin (when a lower one is tried), and up to 20 of them every ten steps while a bond is broken and there's no spin. A torn recoil counts as loose. If a trial's state is lower, and the atom or group that gains the moment is loose, that gets the difference back as motion, having been pulled back by too high a state. Otherwise the difference is lost. Whatever comes clear of the slab is taken out of the cell, and its energy is corrected for the rest of its way by calculating it and the slab apart. The run ends 60 fs after the last atom had 1 eV or was on its way out, or at a limit of time or steps. It goes on for up to 510 fs after the hardest collision while a halogen, or a projectile heavier than He, is driven in and most of the energy is potential, since it may then rebound. If a bond has changed, an atom other than H is over 2 Å from its place, or the slab has gained or lost an atom, it's then relaxed with its back held, which is a sudden quench. In the energy's account and the table of steps, what can't get away counts as it was when taken out.", "surface": "The slab was cut from the bulk crystal, with 3 trilayers, of which the lowest is held. Water was split on it, at places that were sought with the learned potential PET-MAD and ranked in r²SCAN+rVV10. Its back has the same ending, which is held too. A terminal OH can lean over to bridge two Hf at almost no change of energy, so an adsorbate can move it. On the like face of ZrO₂ every OH is bridging. The modified layer is the lowest of 15,657 structures that a search on learned potentials tried, of which r²SCAN+rVV10 in our DFT code relaxed and ranked the best. It needn't be the form that a plasma leaves. For this impact it was thickened by 3.2 Å of its crystal. The cell is Hf₄₈O₁₀₂F₈H₂₀, over 131 Å², and 15.7 Å thick. Here only 39 atoms count as its back, and the rest are free. Before the impact, as judged by distance, 8 of the cell's 8 F atoms are already bonded to the host, and these molecules or ions lie loose on it: 2 H₂O.", "known_errors": "This is one trajectory, and no yield or mean. The first collision changes smoothly with the aim and the energy, but what leaves and what damage stays can change wholly with a shift of a few tenths of an Å, as a real surface's vibrations would bring. The surface is undamaged, where one under a plasma is soon disordered. The electrons stay in their ground state, so an ion's neutralisation energy and any heating of the electrons are left out. Along the part of its path that lies no more than 1 Å outside the slab, Lindhard and Scharff's formula puts the projectile's loss to them at 1.3 eV (5% of its energy), which is only a rough guide for so slow an atom, and ignores the slab's gap, which should lessen it. The usual cells' sizes and frictions were tested with the learned potential NEP89 and a ZBL repulsion, on 780 impacts of Ar at 25 to 75 eV on 13 surfaces, against cells of about 800 to 1,500 atoms, which for the amorphous ones were wider but no deeper. The projectile's fate was the same in 97%, and the energy that it kept differed by a mean 0.4% of the impact's. Where either cell lost an atom off its top, both lost as many in about 70%. The counts of broken bonds differed by 28% of their mean. This sort of impact hasn't been checked against measurements.", "doubts": ["Some of these results are doubtful; see the notes after them."], "depths": "Depths count down from the host's top, which is the highest atom of its own elements in the slab at rest, outside any loose molecule, and are negative above that. Bonds are judged by distance.", "first_atoms_near_the_line_of_flight_in_r²SCAN": [{"atom": "O", "depth_Å": -1.13, "off_the_line_by_Å": 1.57, "bonded_to": "2 H", "its_shortest_bond_Å": 0.98, "Bader_charge_e": -1.34}, {"atom": "H", "depth_Å": -0.36, "off_the_line_by_Å": 0.39, "bonded_to": "1 O", "its_shortest_bond_Å": 1.04, "Bader_charge_e": 0.69}, {"atom": "O", "depth_Å": 0.25, "off_the_line_by_Å": 0.66, "bonded_to": "1 Hf and 2 H", "its_shortest_bond_Å": 0.98, "Bader_charge_e": -1.38}, {"atom": "H", "depth_Å": 0.1, "off_the_line_by_Å": 1.57, "bonded_to": "1 O", "its_shortest_bond_Å": 0.98, "Bader_charge_e": 0.7}], "outcome_in_r²SCAN": "The Ar is reflected, and keeps 0.90 eV (3.6% of its energy). Knocked off the top: H₂O (loose before the impact) and H₂O. Knocked clear, but too slow to get away: H₂O (loose before the impact). Once relaxed, atoms of the slab that have moved by over 1 Å: 1 F and 3 H (the deepest began 0.7 Å beneath the host's top), of which 1 took a like atom's place (1 with no change of bonds, as when a group turns). The furthest move is 4.30 Å. Bonds between its remaining atoms that are broken: 1 Hf–F and 1 O–H. New ones: 1 F–H (1.05 Å). Still in the cell, but no longer within a bond's length of the slab: HF.", "the_trajectory_in_r²SCAN": {"fs": 372, "steps": 400, "the_projectile's_greatest_depth_Å": 0.15, "its_closest_approaches_Å": {"H": 1.7, "Hf": 2.86, "O": 1.75}, "what_came_clear": [{"what": "Ar", "through": "the top", "clear_after_fs": 275, "kinetic_energy_far_away_eV": 0.9, "degrees_from_the_normal": 15, "turned_by_degrees": 165, "cost_of_the_rest_of_its_way_when_taken_out_eV": 0.02}, {"what": "H₂O (loose before the impact)", "through": "the top", "clear_after_fs": 282, "from_depths_Å": [-1.1, -0.9, -0.6], "degrees_from_the_normal_then": 28, "kinetic_energy_of_spinning_and_vibrating_then_eV": 0.45, "note": "It was taken out together with another H₂O, though on a wide surface they'd be over 6 Å apart. The rest of their way, as a pair, costs 0.01 eV, and whether they get away was judged by their common motion along the normal."}, {"what": "H₂O", "through": "the top", "clear_after_fs": 282, "from_depths_Å": [0.2, -0.4, 0.1], "degrees_from_the_normal_then": 36, "kinetic_energy_of_spinning_and_vibrating_then_eV": 0.6, "note": "It was taken out together with another H₂O, though on a wide surface they'd be over 6 Å apart. The rest of their way, as a pair, costs 0.01 eV, and whether they get away was judged by their common motion along the normal."}, {"what": "H₂O (loose before the impact)", "through": "the top", "clear_after_fs": 320, "from_depths_Å": [-1.2, -0.8, -0.8], "lacks_along_the_normal_to_get_away_eV": 0.12, "kinetic_energy_sideways_eV": 0.01, "cost_of_the_rest_of_its_way_when_taken_out_eV": 0.12, "kinetic_energy_of_spinning_and_vibrating_then_eV": 0.19}], "greatest_kinetic_energy_of_one_of_the_slab's_atoms_eV": {"O": {"in_the_trajectory": 6.55, "from_a_head-on_collision_of_two_free_atoms": 20.42}, "Hf": {"in_the_trajectory": 1.51, "from_a_head-on_collision_of_two_free_atoms": 14.94}, "H": {"in_the_trajectory": 1.48, "from_a_head-on_collision_of_two_free_atoms": 2.4}, "F": {"in_the_trajectory": 3.61, "from_a_head-on_collision_of_two_free_atoms": 21.84}}, "where_the_energy_is_at_the_end_eV": {"the_motion_of_all_that_left": 3.36, "the_motion_of_all_that_stayed": 6.09, "potential_energy": 10.46, "taken_up_by_friction": 6.11, "lost_by_the_total's_error": -1.02}, "some_steps": {"columns": ["fs", "the projectile's depth, Å", "its kinetic energy, eV", "its nearest atom, Å", "the slab's kinetic energy, eV", "the potential energy, eV"], "rows": [[1.2, -4.08, 25.01, "O 3.34", 0.0, -0.01], [7.1, -3.43, 24.92, "O 2.79", 0.0, 0.08], [13.0, -2.79, 24.23, "O 2.30", 0.03, 0.75], [19.0, -2.15, 21.57, "H 1.92", 0.49, 2.95], [26.6, -1.44, 14.69, "H 1.74", 3.67, 6.65], [30.2, -1.18, 10.15, "O 1.75", 6.23, 8.65], [37.2, -0.81, 4.62, "O 1.96", 9.38, 11.04], [52.0, -0.35, 3.05, "H 2.34", 13.2, 8.81], [108.7, 0.0, 0.37, "H 2.53", 10.99, 13.52], [175.2, -1.15, 0.94, "H 2.52", 11.0, 12.05], [203.9, -1.74, 0.95, "H 2.93", 10.78, 11.68], [260.7, -2.91, 0.93, "H 3.12", 10.04, 11.19], [301.3, null, null, null, 6.63, 11.5], [342.4, null, null, null, 5.78, 11.39]]}}, "the_hardest_collision": {"about": "The step with the greatest force on the projectile, before anything had left. Its potential energy counts from the slab at rest and the projectile far away, and is a single point in each method on r²SCAN's structures.", "fs": 30.2, "depth_Å": -1.18, "nearest_atom": "O", "distance_Å": 1.75, "r²SCAN_force_eV_per_Å": 19.7, "the_projectile's_kinetic_energy_eV": 10.15, "potential_energy_eV": {"r²SCAN": 8.65, "r²SCAN+rVV10": 8.49, "PBEsol": 8.04, "RPBE": 9.21}, "the_methods'_spread": "1.17 eV, which is 5% of the impact's energy"}, "afterwards": {"about": "The slab was relaxed in r²SCAN to forces of 0.04 eV/Å, which can leave a few tenths of an eV of strain. The lasting energy is that of this slab, and of each atom or group that was taken out, relaxed and at rest, over the untouched slab's and the free projectile's. The other methods' are single points on r²SCAN's structures.", "lasting_energy_eV (negative is downhill)": {"r²SCAN+rVV10": 4.51, "PBEsol": 3.99, "RPBE": 2.71}, "methods_on_its_sign": "they agree", "starting_places_with_no_like_atom_within_1_Å": "3 O, 1 F and 8 H", "the_furthest_moves_of_over_1_Å": ["F from 3.25 -1.14 -0.69 to 5.68 1.80 1.29", "H from 4.70 -0.56 -0.06 to 5.63 0.95 0.67", "H from -4.06 3.05 -0.21 to -5.50 2.82 0.35", "H from -4.81 4.42 -0.03 to -4.05 3.19 -0.21"]}, "starting_structure": {"about": "36 atoms at and beneath the first contact, relaxed in r²SCAN. All places are in Cartesian Å, with x and y from the aim, and z from the host's top. The line of flight crosses x = y = 0 at z = 3.13.", "cell": [[11.87, 0.0, 0.0], [-4.945, 11.033, 0.0], [0.0, 0.0, 29.7]], "r²SCAN_gap_on_these_k-points_eV": 4.79, "atoms": ["O -0.57 1.46 1.13", "H -0.08 2.27 0.87", "H -0.29 5.02 0.76", "H -1.42 1.62 0.64", "H 0.15 0.36 0.36", "H -0.82 -2.89 0.31", "O -0.71 -3.81 0.00", "H -1.62 -4.20 -0.01", "H 4.70 -0.56 -0.06", "H 1.48 -0.52 -0.10", "F 0.30 3.67 -0.11", "H -4.06 3.05 -0.21", "O 0.52 -0.40 -0.25", "F -2.57 2.39 -0.59", "F 3.25 -1.14 -0.69", "F 1.58 -4.66 -1.30", "F 2.31 2.66 -1.32", "F -4.03 -0.97 -1.32", "O -1.27 -1.88 -1.84", "O -0.43 1.71 -2.03", "Hf 0.52 3.63 -2.12", "Hf -0.16 -3.70 -2.22", "O 1.19 -2.14 -2.31", "O -4.39 1.58 -2.35", "Hf -0.01 -0.29 -2.42", "Hf -2.43 2.15 -2.63", "Hf 3.05 -1.53 -2.68", "O 1.99 0.28 -2.69", "Hf 3.29 1.84 -2.94", "Hf -2.99 -1.83 -2.95", "O -2.07 0.16 -3.23", "O 4.42 -0.01 -3.43", "O -1.19 3.70 -3.46", "O -1.86 -3.66 -3.48", "O 1.58 2.83 -3.76", "O 0.02 -0.68 -4.45"]}, "notes_on_the_results": {"doubts": ["The total energy rose by up to 1.02 eV (4% of the impact's energy).", "The run reached its limit of steps at 372 fs, so more might yet have happened.", "The H₂O that was too slow to get away was taken out all the same, so the slab afterwards lacks it."]}, "run_times": ["r²SCAN relaxation in VASP (178 atoms): 3,267 s on 32 vCPUs (AMD EPYC).", "single points of a free atom or molecule in VASP, in several spin states (r²SCAN), 5 runs (1 to 6 atoms): 32 to 135 s each on 16 vCPUs (AMD EPYC, Intel Xeon).", "a leg of a r²SCAN trajectory in VASP, 12 runs (179 atoms): 4,538 to 9,370 s each on 32 vCPUs (AMD EPYC, Intel Xeon).", "single points in VASP (r²SCAN, r²SCAN+rVV10, PBEsol, RPBE), 3 runs (169 to 179 atoms): 658 to 718 s each on 32 vCPUs (AMD EPYC, Intel Xeon).", "single points of a free atom or molecule in VASP, in several spin states (r²SCAN, r²SCAN+rVV10, PBEsol, RPBE), 4 runs (1 to 3 atoms): 54 to 140 s each on 16 vCPUs (AMD EPYC, Intel Xeon).", "r²SCAN relaxation in VASP, after an impact, 2 runs (169 atoms): 1,754 to 9,787 s each on 32 vCPUs (AMD EPYC).", "r²SCAN relaxation in VASP, after an impact, 3 runs (3 atoms): 69 to 88 s each on 4 vCPUs (AMD EPYC, Intel Xeon).", "r²SCAN single point in VASP, with Bader's charges by critic2 (178 atoms): 605 s on 32 vCPUs (AMD EPYC)."]}